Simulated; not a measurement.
{"formula": "WPd3", "space_group": "Pmmn", "property": "plasma frequency and Fermi velocity", "method": {"name": "r²SCAN", "program": "The DFT code and BoltzTraP2 26.3.1", "known_error": "In our tests on 28 metals, its plasma frequencies missed the measured ones by 13% in the median and were mostly too high, most of all in the magnets Fe and FeSn, at 1.7 and 2.6 times the measured."}, "notes": ["BoltzTraP2 interpolated the bands from 728 irreducible k-points. The sums over the Fermi surface are at 300 K, without spin–orbit coupling. The plasma frequency is Drude's, unscreened. All electrons are taken to have one mean free path λ, which isn't calculated. Correlations that make electrons heavier are left out."], "values": {"plasma_frequency_eV": 4.36, "rms_fermi_velocity_1e5_m_per_s": 4.13, "resistivity_times_mean_free_path_1e-16_ohm_m2": 11.6, "lowest_plasma_frequency_eV": 2.73, "highest_plasma_frequency_eV": 6.34, "resistivity_times_mean_free_path_along_best_axis_1e-16_ohm_m2": 5.36, "resistivity_times_mean_free_path_along_worst_axis_1e-16_ohm_m2": 31.1}, "structure": {"origin_choice": 2, "cell": {"a": 4.552, "b": 5.404, "c": 4.814}, "sites": [["W", "2a", 0.25, 0.25, 0.1589], ["Pd", "2b", 0.25, 0.75, 0.15], ["Pd", "4e", 0.25, 0, 0.6619]], "relaxed_in": "r²SCAN", "starting_structure": "a calculated one from the Alexandria database"}, "ground_state": {"method": "r²SCAN", "program": "dft", "energy_above_hull_meV_per_atom": 77, "magnetic_order": "none"}, "notes_on_the_results": {"notes": ["The plasma frequency is 6.34 eV along b, 3.04 along a and 2.73 along c, with a root mean square of 4.36. On their own k-mesh, these sums have 0.63 states per eV and atom at the Fermi level.", "The resistivity times λ is 5.36 × 10⁻¹⁶ Ω m² along b, 25.1 along a and 31.1 along c, with a harmonic mean of 11.6."]}, "run_times": {"this_property": ["r²SCAN single point with band energies (8 atoms, 360 k-points, bands at 112 k-points): 26 s on 4 vCPUs (Intel Xeon).", "r²SCAN single point with band energies, 4 runs (8 atoms, 360 k-points): from 10 s (bands at 300 k-points) to 12 s (bands at 728 k-points) on 16 vCPUs, summing to 43 s.", "BoltzTraP2, band interpolation and Boltzmann transport, 3 runs (8 atoms, 5 bands): from 4 s (112 irreducible k-points) to 6 s (728 irreducible k-points) on 4 vCPUs (AMD EPYC), summing to 14 s.", "Together these used 14 vCPU-minutes."]}}